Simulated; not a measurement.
{"formula": "Sc12Ni5Bi", "space_group": "Immm", "property": "magnetic ground state among collinear orders", "method": {"name": "r²SCAN", "program": "dft", "known_error": "On metals of V to Ni other than oxides and halides in our tests, it told rightly whether a magnet has a net moment or is an antiferromagnet in 82 of 96, made strong magnets' net moments 14% too large on average, and gave moments to 13 of 22 that have no magnetic order. Its competing phases and elements may have used any of our builds. Put on one zero, their energies agreed within 0.13 meV per atom in nine of ten, but about one magnetic run in fifty ended in another state."}, "notes": ["The moments are spins alone, and a site's is that within a sphere whose radius is about 0.4 of its atom's shortest bond.", "A label such as Sc2 counts that element's sites, in the structure's order.", "The values with spin–orbit coupling rest on a further run, with no atom moved and the spins started along c. All the others leave it out.", "The polarisation is averaged over about 0.1 eV.", "Moments that are too large can reverse the polarisation's sign, as they do in iron.", "In our tests r²SCAN made most magnetic metals' net moments too large, a few by over half. A weak moment can be several times too large, and even a large one may not be real."], "caution": "Some of these results are doubtful; see the notes after them.", "structure": {"cell": {"a": 8.753, "b": 8.858, "c": 9.264}, "sites": [["Sc", "8l", 0, 0.199, 0.2125], ["Sc", "8m", 0.3031, 0, 0.3197], ["Sc", "8n", 0.2876, 0.1792, 0], ["Ni", "2a", 0, 0, 0], ["Ni", "4g", 0, 0.3603, 0], ["Ni", "4j", 0.5, 0, 0.129], ["Bi", "2c", 0.5, 0.5, 0]], "relaxed_in": "r²SCAN", "starting_structure": "a calculated one from the Alexandria database"}, "values": {"magnetic_order": "ferromagnetic", "kind_of_order_is_decided_in_this_method": false, "net_moment_μB_per_formula_unit": 1.46, "magnetisation_T": 0.048, "site_moments_μB": {"Sc2": 0.05, "Sc3": 0.09, "Ni1": 0.28, "Ni3": -0.03}, "spin_polarisation_at_fermi_level_percent": 12, "with_spin_orbit": {"sizes_of_spin_moments_μB": {"Ni": {"from": 0.01, "to": 0.32}}, "net_spin_moment_μB_per_formula_unit": 1.6}, "without_it_on_the_same_k_points": {"sizes_of_spin_moments_μB": {"Ni": {"from": 0.01, "to": 0.32}}, "net_spin_moment_μB_per_formula_unit": 1.61}, "list_of_orders": [{"order": "parallel spins", "energy_meV_per_magnetic_atom": 0}, {"order": "spins opposed in 1/4 of the Ni1–Ni1 pairs at 7.76 Å", "energy_meV_per_magnetic_atom": 1.4}, {"order": "spins opposed in all of the Ni1–Ni1 pairs at 7.76 Å", "energy_meV_per_magnetic_atom": 2.9}, {"order": "spins opposed in half of the Ni1–Ni1 pairs at 7.76 Å", "energy_meV_per_magnetic_atom": 26}]}, "ground_state": {"method": "r²SCAN", "program": "dft", "energy_above_hull_meV_per_atom": 0}, "notes_on_the_results": {"notes": ["By their coarse meshes of k-points, the list's energies can be several meV off.", "The magnetic order is undecided, since the lowest states are too close to rank with confidence. One of them has opposed spins and no net moment, and the values are for another.", "No state is clearly lower than this one, of those found from five collinear starts. The list's distances and energies, per magnetic atom, are from rougher runs with fewer k-points, on the structure relaxed from parallel spins. With the full k-points, and relaxed only where that promised a gain, the best other state lies 0.5 meV per magnetic atom lower. That is so slight that parallel spins are shown by convention. Most of the moment lies outside the spheres of the atoms that count as magnetic, so these energies aren't couplings between those atoms' spins. The list leaves out the state without moments, which lies at +28. The atoms that count as magnetic here are 1/5 of the Ni."]}}